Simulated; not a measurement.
{"formula": "Ca3MgNi8", "space_group": "R3m", "property": "orbital make-up of the electronic states", "method": {"name": "r²SCAN, with Löwdin's projections of the states", "program": "our DFT code", "known_error": "In our tests on 61 crystals, our DFT code and VASP agreed within 0.05 eV on a centre and 1 point on a share nine times in ten, but another choice of orbitals often changes a share by 10 to 60% of itself, and typically moves a centre by 0.1 eV, or by 0.3 for an early metal's d and 0.7 for a metal's p."}, "notes": ["Our DFT code projects the states on free atoms' orbitals, made orthogonal by Löwdin's method, and our own script averages over energy, so counts and shares are approximate.", "A shell's centre is the mean energy of the middle 80% of its filled states, over all its element's atoms, and its marks are the means around their 10% and 90% points. Its count includes its share of the bonds, so a formally empty shell has one too.", "Energies are from the Fermi level, and states are counted down to −12 eV. A shell may have gaps between its marks, so its centre is a mean and needn't be a level. Weight in a distant band can pull a mark far out, and the centre too.", "Densities of states are of both spins, and are converged to about 5%, except beside narrow peaks and in dips. Those at the Fermi level are averaged over about 0.1 eV, so beside a steep edge they take in its tail.", "The rest of the states lies in shells that aren't named, such as most elements' outer s, or in no orbital, as between the atoms. Most metals' empty p shells aren't projected on, so their neighbours' counts and shares take in part of that weight.", "The empty d shell of Ca is projected on for the shares, and not for the counts.", "The d shell of Ca is wide enough to take in part of the neighbours' states, so its weight at the Fermi level can be too high."], "caution": "The crystal's structure or ground state is in some doubt; see the notes after the results.", "values": {"filled_shells": {"Ni 3d": {"electrons_per_atom": 9.0, "centre_eV": -1.72, "lower_mark_eV": -3.0, "upper_mark_eV": -0.6}}, "states_at_the_fermi_level_per_eV_per_atom": 0.74, "mean_states_per_eV_per_atom_in_ranges_from_the_fermi_level": {"−1.5 to 0 eV": 1.85, "−0.3 to 0 eV": 0.84, "0 to 0.3 eV": 0.7, "0 to 1.5 eV": 0.5}, "shares_at_the_fermi_level_percent": {"Ni 3d": 75, "Ca 3d": 8, "the rest": 18}, "states_at_the_fermi_level_per_eV_per_atom_of_its_element": {"Ca 3d": 0.23, "Ni 3d": 0.83}}, "structure": {"cell": {"a": 4.967, "c": 24.404}, "sites": [["Ca", "3a", 0, 0, 0], ["Ca", "3a", 0, 0, 0.1265], ["Ca", "3a", 0, 0, 0.5037], ["Mg", "3a", 0, 0, 0.6269], ["Ni", "3a", 0, 0, 0.3135], ["Ni", "3a", 0, 0, 0.8142], ["Ni", "9b", 0.1656, 0.8344, 0.8996], ["Ni", "9b", 0.169, 0.831, 0.3952]], "relaxed_in": "r²SCAN", "starting_structure": "a calculated one from the Alexandria database"}, "ground_state": {"method": "r²SCAN", "program": "our DFT code", "energy_above_hull_meV_per_atom": 4, "magnetic_order": "ferromagnetic", "kind_of_order_is_decided_in_this_method": false}, "notes_on_the_results": {"notes": ["Within 1.5 eV of the Fermi level the density of states, per eV and atom and averaged over about 0.1 eV, is highest (2.95) at −1.05 eV. Within 1.5 eV of the Fermi level it is lowest (0.33) at +0.60 eV.", "The remaining notes are on the crystal's structure and ground state.", "The magnetic order is undecided, since the lowest states are too close to rank with confidence. DFT often gives a metal weak moments that the real one lacks, so this one's may not be real."]}, "run_times": {"this_property": ["Our DFT code, r²SCAN single point with density of states, 2 runs (12 atoms, 9×9×9 k-mesh, 16×16×16 k-mesh for the density of states, spin-polarised): 3.5 to 3.6 min each on 16 vCPUs (AMD EPYC).", "Of these, the runs added for the analysis of the shells (methods run: r²SCAN) used 55 vCPU-minutes.", "Of these, the runs added for the analysis of the Fermi level (methods run: r²SCAN) used 58 vCPU-minutes.", "A calculation may also rest on runs that weren't added for it."]}}